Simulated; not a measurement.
{"formula": "SrCuPS4", "space_group": "I-4", "property": "effective masses", "method": {"name": "r²SCAN+rVV10 without spin–orbit coupling or phonons, as the bare bands' conductivity masses, averaged over each edge's carriers at 300 K", "program": "The DFT code and BoltzTraP2 26.3.1", "known_error": "We have no test on bands as narrow as its holes', whose masses depend strongly on the functional, and whose real carriers often hop as small polarons, while in our tests the electrons' masses of 12 semiconductors were 8% off HSE06's."}, "notes": ["A carrier's mass is the harmonic mean over directions.", "The distance to the next band is the least at one k-point, among the states within 0.1 eV of the edge.", "Coordinates of k are in the reciprocal axes of the conventional cell.", "The remaining notes are on the crystal's structure and ground state.", "r²SCAN+rVV10 puts Cu's and Ag's filled d levels too high, so such a compound's gap is typically 0.6 to 1.1 eV too narrow, and can close."], "structure": {"cell": {"a": 6.572, "c": 7.772}, "sites": [["Sr", "2a", 0, 0, 0], ["Cu", "2b", 0, 0, 0.5], ["P", "2c", 0, 0.5, 0.25], ["S", "8g", 0.1543, 0.2632, 0.3672]], "relaxed_in": "r²SCAN+rVV10", "starting_structure": "a calculated one from the Alexandria database"}, "values": {"electron_mass_mₑ": 2.4, "electron_masses_by_direction_mₑ": {"in the ab plane": 2.4, "along c": 2.3}, "electron_density_of_states_mass_mₑ": 5.5, "effective_density_of_conduction_states_at_300_K_per_cm3": 3.2e+20, "conduction_bottom_at": "near k = (0.83, 0.17, 0)", "distance_to_the_next_conduction_band_eV": 0.73, "hole_mass_mₑ": 4.4, "hole_masses_by_direction_mₑ": {"in the ab plane": 5.7, "along c": 3.1}, "hole_density_of_states_mass_mₑ": 9.8, "effective_density_of_valence_states_at_300_K_per_cm3": 7.7e+20, "valence_top_at": "zone-boundary point k = (0.5, 0.5, 0.5)", "distance_to_the_next_valence_band_eV": 0.44}, "ground_state": {"method": "r²SCAN+rVV10", "program": "dft", "energy_above_hull_meV_per_atom": 114, "magnetic_order": "none"}, "run_times": {"this_property": ["r²SCAN+rVV10 single point with band energies, 2 runs (7 atoms, 4×4×4 k-mesh): 6 s (bands at 1 k-point) and 13 s (bands at 52 k-points) on 4 vCPUs (AMD EPYC).", "r²SCAN+rVV10 single point with band energies, 4 runs (7 atoms, 4×4×4 k-mesh): from 9 s to 16 s (both of those: bands at 320 k-points) on 16 vCPUs (AMD EPYC), summing to 50 s.", "BoltzTraP2, band interpolation and Boltzmann transport (7 atoms, 4 bands, 556 irreducible k-points): 10 s on 4 vCPUs (AMD EPYC).", "Together these used 15 vCPU-minutes."]}}